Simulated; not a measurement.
{"formula": "Cu14GeSi", "space_group": "Amm2", "property": "orbital make-up of the electronic states", "method": {"name": "r²SCAN, with Löwdin's projections of the states", "program": "our DFT code", "known_error": "In our tests on 61 crystals, our DFT code and VASP agreed within 0.05 eV on a centre and 1 point on a share nine times in ten, but another choice of orbitals often changes a share by 10 to 60% of itself, and typically moves a centre by 0.1 eV, or by 0.3 for an early metal's d and 0.7 for a metal's p."}, "notes": ["Our DFT code projects the states on free atoms' orbitals, made orthogonal by Löwdin's method, and our own script averages over energy, so counts and shares are approximate.", "A shell's centre is the mean energy of the middle 80% of its filled states, over all its element's atoms, and its marks are the means around their 10% and 90% points. Its count includes its share of the bonds, so a formally empty shell has one too.", "Energies are from the Fermi level, and states are counted down to −12 eV, or −17 for Ge 4s, Ge 4p and Si 3p. A shell may have gaps between its marks, so its centre is a mean and needn't be a level. Weight in a distant band can pull a mark far out, and the centre too.", "Densities of states are of both spins, and are converged to about 5%, except beside narrow peaks and in dips. Those at the Fermi level are averaged over about 0.1 eV, so beside a steep edge they take in its tail."], "caution": "Some of these results are doubtful; see the notes after them.", "values": {"filled_shells": {"Cu 3d": {"electrons_per_atom": 9.8, "centre_eV": -3.18, "lower_mark_eV": -4.7, "upper_mark_eV": -1.9}, "Ge 4s": {"electrons_per_atom": 1.5, "centre_eV": -9.27, "lower_mark_eV": -12.5, "upper_mark_eV": -1.6}, "Ge 4p": {"electrons_per_atom": 3.3, "centre_eV": -4.97, "lower_mark_eV": -8.9, "upper_mark_eV": -0.9}, "Si 3p": {"electrons_per_atom": 3.2, "centre_eV": -4.91, "lower_mark_eV": -9.0, "upper_mark_eV": -0.9}}, "states_at_the_fermi_level_per_eV_per_atom": 0.28, "mean_states_per_eV_per_atom_in_ranges_from_the_fermi_level": {"−1.5 to 0 eV": 0.38, "−0.3 to 0 eV": 0.31, "0 to 0.3 eV": 0.28, "0 to 1.5 eV": 0.25}, "shares_at_the_fermi_level_percent": {"Cu 3d": 29, "Si 3p": 7, "Ge 4p": 7, "Ge 4s": 2, "the rest": 55}, "states_at_the_fermi_level_per_eV_per_atom_of_its_element": {"Cu 3d": 0.094, "Ge 4s": 0.1, "Ge 4p": 0.31, "Si 3p": 0.32}}, "structure": {"cell": {"a": 8.237, "b": 5.201, "c": 8.787}, "sites": [["Cu", "2a", 0, 0, -0.0001], ["Cu", "2a", 0, 0, 0.5], ["Cu", "4c", 0.2451, 0, 0.1697], ["Cu", "4c", 0.2501, 0, 0.6709], ["Cu", "4d", 0, 0.2486, 0.75], ["Cu", "4e", 0.5, 0.2492, 0.0864], ["Cu", "8f", 0.249, 0.2471, 0.9203], ["Ge", "2b", 0.5, 0, 0.3359], ["Si", "2b", 0.5, 0, 0.8363]], "relaxed_in": "r²SCAN", "starting_structure": "a calculated one from the Alexandria database"}, "ground_state": {"method": "r²SCAN", "program": "our DFT code", "energy_above_hull_meV_per_atom": 52, "magnetic_order": "none"}, "notes_on_the_results": {"notes": ["Within 1.5 eV of the Fermi level the density of states, per eV and atom and averaged over about 0.1 eV, is highest (0.63) at the lower end of that range. Within 1.5 eV of the Fermi level it is lowest (0.23) at +1.20 eV.", "The rest of the states lies in shells that aren't named, such as most elements' outer s, or in no orbital, as between the atoms. At the Fermi level it is so large that the named shells are a poor description. Most metals' empty p shells aren't projected on, so their neighbours' counts and shares take in part of that weight."]}, "run_times": {"this_property": ["Our DFT code, r²SCAN single point with density of states (16 atoms, 320 k-points, 1,800-point k-mesh for the density of states): 3.1 min on 16 vCPUs (Intel Xeon)."]}}